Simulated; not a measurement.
{"formula": "Cu5Ag", "space_group": "Pmmm", "property": "Bader charges", "method": {"name": "r²SCAN, with Bader's analysis of the density", "program": "our DFT code", "known_error": "In our tests on over 100 crystals, our DFT code's and VASP's mean charges of an element differed by 0.01 e in the median, and by about 0.3 e at most, in perchlorates, where our DFT code's match a calculation with all the electrons."}, "notes": ["A Bader charge is not an oxidation state: in a salt it's usually smaller, and in an alloy it also counts how the atoms share the space.", "Our own script averages the atoms' charges, and gives any maximum of the density on a bond between two like atoms of a non-metal or metalloid to those atoms.", "Electrons between the atoms, as in an electride, count as an atom's unless the density has a maximum there."], "values": {"mean_charges_e": {"Cu": 0.02, "Ag": -0.12}, "mean_basin_volumes_Å3": {"Cu": 11.8, "Ag": 15.9}}, "structure": {"cell": {"a": 2.647, "b": 3.5, "c": 8.076}, "sites": [["Cu", "1a", 0, 0, 0], ["Cu", "2q", 0, 0, 0.309], ["Cu", "2t", 0.5, 0.5, 0.1566], ["Ag", "1h", 0.5, 0.5, 0.5]], "relaxed_in": "r²SCAN", "starting_structure": "a calculated one from the Open Quantum Materials Database"}, "ground_state": {"method": "r²SCAN", "program": "our DFT code", "energy_above_hull_meV_per_atom": 65, "magnetic_order": "none"}, "run_times": {"this_property": ["Our DFT code, r²SCAN single point with Bader charges (6 atoms, 1,200 k-points): 40 s on 4 vCPUs (Intel Xeon)."]}}